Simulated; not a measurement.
{"formula": "ScAgSn", "space_group": "F-43m", "property": "band gap", "method": {"name": "HSE06, without phonons or spin–orbit coupling, but for the values that name the coupling", "program": "dft", "known_error": "In our tests HSE06 closed several narrow gaps, of up to 0.3 eV, and an optical one of 0.75 eV. A zero can also be false where the real crystal has a lower symmetry."}, "caution": "The crystal's structure or ground state is in some doubt; see the notes after the results.", "values": {"band_gap_eV": 0.0, "band_gap_with_spin_orbit_eV": 0.0}, "structure": {"cell": {"a": 6.48}, "sites": [["Sc", "4a", 0, 0, 0], ["Ag", "4c", 0.25, 0.25, 0.25], ["Sn", "4b", 0.5, 0.5, 0.5]], "relaxed_in": "r²SCAN", "starting_structure": "a calculated one from the Alexandria database"}, "ground_state": {"method": "r²SCAN", "program": "dft", "energy_above_hull_meV_per_atom": 21, "band_gap_eV": 0.0, "band_gap_with_spin_orbit_eV": 0.0, "magnetic_order": "none"}, "notes_on_the_results": {"notes": ["The valence and conduction bands overlap, by at least 0.13 eV.", "When HSE06 is made self-consistent with spin–orbit coupling, any gap is still under 0.05 eV.", "The remaining notes are on the crystal's structure and ground state.", "The crystal lies 21 meV per atom above another structure of this formula, one built by analogy with a form of LuAgSn, in space group P6_3mc.", "Another structure of this formula, a measured one (COD 4307155) in space group Ima2, lies 12 meV per atom below the crystal.", "The ground state's bands, in r²SCAN, touch or overlap only slightly, and that functional can close a real gap."]}, "run_times": {"this_property": ["HSE06 single point with band energies (3 atoms, 6×6×6 k-mesh, bands at 2 k-points): 25 s on 16 vCPUs (Intel Xeon).", "HSE06+SOC single point with band energies (3 atoms, 6×6×6 k-mesh, bands at 1 k-point): 63 s on 16 vCPUs (Intel Xeon).", "Together these used 23 vCPU-minutes."]}}